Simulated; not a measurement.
{"material": "amorphous SiO₂/largely crystalline HfO₂ with an oxide layer of 50% Eu and 50% Rb", "family": "dipole layers between amorphous silica and largely crystalline hafnia", "design": {"dopant": "Eu", "codopant": "Rb", "share": 50}, "added_cations_1e14_per_cm2": {"Eu": 3.63, "Rb": 3.63}, "method": "Learned potentials made this structure. NEP89 quenched the two films, and PET-MAD relaxed them, and then, with every mass set to 25 u, melted the middle of the stack at 5000 K, held it at 3200 K for 4.5 ps, cooled it to 1400 K in 9 ps and then to 100 K, and relaxed it. r²SCAN in VASP at 420 eV (PAW, Γ point, dipole correction) then relaxed it for up to 12 steps, towards 0.12 eV/Å. Atoms tagged 0 stayed where the potentials put them, and those tagged 2 moved as one body. A threshold shift is the vacuum step of a blank, which is the same stack with a layer of HfO₂, less this stack's. The learned potential is poor for open 4f shells, so it melted Y in place of Eu, and only the DFT relaxation tells the two apart. There Eu is trivalent, with its 4f electrons held in the core, so their levels are left out of the gap. Our DFT code has no PAW file of Eu, Gd or Yb with 4f in the core, so VASP calculated these cells. The undoped ones are our DFT code's.", "check_against_measurements": "This method missed its check: for six elements, differences between mean shifts were 0.32 V off, where 0.25 was allowed and predicting no change gives 0.44. That supports a large change's direction, and not its size. The other quantities are unchecked. No measured shift was compared for Eu. No measured shift was compared for Rb.", "limits": "There is no silicon channel, gate metal or fixed charge, and the layer was put at the interface by hand. The potentials have no explicit long-range electrostatics. PET-MAD's energies favour large dipoles more than r²SCAN's do, so it probably exaggerates differences between layers. The slab's free faces can set its gap. The melt's height is fixed by an assumed volume for each oxide, which the added thickness mostly repeats.", "note": "This is one small glass. Its step scatters from glass to glass by 0.6 to 1.2 V, depending on the layer, so only the mean of many is a prediction. A state's shares are of its weight inside VASP's PAW spheres, and another division would give other shares.", "zero_of_the_shifts": "The blank only adds HfO₂ to HfO₂, which should shift nothing, yet its vacuum step lies 0.26 ± 0.05 V from that of the stack with no layer, for an unknown cause. So the zero of these shifts is unsure by about that much, and those from the blank were mostly more negative than the measured ones.", "threshold_shift_of_all_cells_V": {"mean": -1.35, "standard_error": 0.097, "cells": 124, "mean_from_the_stack_with_no_layer": -1.085}, "r2SCAN": {"vacuum_step_hafnia_less_silica_eV": -0.261, "slab_gap_eV": 3.184, "highest_filled_state_shares": {"O": 0.92, "Si": 0.0, "Hf": 0.08, "Rb": 0.0, "Eu": 0.0}, "lowest_empty_state_shares": {"O": 0.47, "Si": 0.19, "Hf": 0.08, "Rb": 0.05, "Eu": 0.21}, "threshold_shift_V": -0.83, "largest_force_left_eV_per_angstrom": 0.313, "dopants": {"Eu": {"effective_coordination_number": 5.21, "oxygen_bond_angstrom": 2.284, "share_of_its_oxygens_on_Si": 0.21, "share_of_its_oxygens_on_Hf": 0.79}, "Rb": {"effective_coordination_number": 6.75, "oxygen_bond_angstrom": 3.042, "share_of_its_oxygens_on_Si": 0.48, "share_of_its_oxygens_on_Hf": 0.52}}, "Si_O_Si_bridges": 47, "oxygens_on_one_Si": 3, "O_O_bonds": 0}, "structure_from_the_learned_potentials": {"cell_angstrom": [10.5, 10.5, 30.0], "elements": "O O O Si O O Si Si O O O O O O Si O O Si Si O O O Si O O Si Si Si Si O O O Si Si O O O O O O O O O Si O Si O O O O O O Si Si Si O Si O Si O Si O O Si O Si Si O O O O O O O Hf Hf O O O Hf O O O Hf O Hf Hf O O O O Hf O Hf O O Hf O Hf O Hf O O Hf O Hf O O O O O O Hf O O O O Hf Hf Hf O O O O O Hf O Hf O O O Hf Hf Hf O O Hf O Hf O O O O O O O Rb O Eu Eu Rb Eu Eu O Rb O O O Rb O", "tags": "0101010001001100011110011111000000101000011100110011001110000000111100112121111221111222211111112111122221221222211122112221111212112112212211211111111111111111", "positions_angstrom": [[1.491, 1.993, 9.097], [2.404, 4.068, 10.596], [9.067, 2.102, 5.591], [4.957, 8.202, 12.563], [9.126, 8.83, 7.749], [0.674, 7.964, 12.329], [10.117, 4.784, 8.473], [3.852, 3.66, 6.76], [1.049, 8.034, 7.816], [5.002, 7.482, 11.079], [8.272, 7.332, 5.749], [5.706, 0.946, 8.318], [7.47, 2.149, 10.036], [0.257, 10.135, 9.298], [5.2, 6.271, 7.375], [8.322, 10.027, 5.554], [3.523, 3.583, 8.32], [0.783, 0.909, 10.099], [2.16, 4.493, 12.134], [0.553, 4.333, 12.468], [8.656, 8.815, 12.031], [2.605, 4.09, 5.848], [10.39, 8.672, 8.752], [1.852, 0.461, 11.223], [9.205, 6.196, 12.015], [8.522, 2.042, 11.281], [7.441, 9.879, 11.724], [9.719, 4.694, 11.629], [1.323, 4.971, 6.223], [8.034, 4.657, 5.945], [4.728, 7.453, 6.369], [4.507, 6.543, 8.822], [7.152, 0.854, 9.069], [3.943, 8.838, 6.665], [2.482, 7.682, 10.353], [4.949, 4.838, 6.67], [10.043, 4.68, 10.058], [9.481, 3.463, 7.769], [6.614, 1.457, 5.872], [8.233, 0.871, 7.85], [0.058, 4.29, 5.483], [7.269, 10.084, 10.105], [4.14, 9.709, 10.498], [3.973, 8.103, 9.704], [1.112, 4.947, 7.851], [1.286, 8.006, 6.203], [10.004, 1.624, 10.82], [3.972, 0.849, 12.736], [4.82, 10.1, 6.238], [6.773, 6.34, 7.636], [8.591, 3.542, 11.952], [9.977, 7.725, 9.998], [9.26, 3.594, 6.152], [5.319, 1.043, 6.728], [2.804, 2.864, 9.557], [2.511, 6.072, 12.459], [3.531, 0.517, 11.234], [9.29, 6.03, 7.834], [9.034, 8.709, 6.124], [0.013, 8.662, 5.475], [8.076, 6.075, 6.752], [2.578, 8.879, 5.815], [1.52, 6.485, 5.726], [8.101, 0.973, 6.228], [6.14, 9.39, 12.54], [2.241, 7.62, 11.942], [9.741, 7.696, 11.581], [3.31, 8.509, 12.782], [3.565, 8.89, 8.244], [4.25, 2.17, 6.332], [3.838, 1.878, 10.314], [7.924, 0.875, 12.276], [6.882, 5.34, 23.818], [6.982, 3.37, 20.469], [4.17, 5.577, 23.918], [4.689, 9.136, 20.158], [1.741, 9.051, 17.886], [4.318, 3.384, 20.67], [8.981, 5.407, 19.398], [4.286, 1.674, 23.958], [8.194, 0.225, 23.96], [2.472, 3.835, 15.745], [6.396, 8.518, 19.163], [7.624, 10.234, 18.724], [4.942, 3.679, 18.245], [6.951, 7.267, 23.132], [1.388, 3.533, 22.349], [5.248, 7.29, 24.351], [10.468, 3.457, 23.938], [10.33, 3.471, 18.617], [7.224, 9.824, 16.854], [8.321, 3.143, 18.902], [0.735, 6.664, 18.188], [0.613, 1.793, 19.639], [2.755, 5.117, 18.537], [1.354, 6.874, 20.647], [9.544, 9.047, 23.754], [6.143, 5.724, 19.207], [4.363, 5.247, 19.862], [6.246, 0.194, 20.429], [6.116, 4.922, 17.015], [8.01, 8.025, 24.525], [8.297, 6.15, 21.987], [9.16, 5.076, 23.512], [5.677, 1.923, 22.525], [5.4, 1.975, 19.75], [2.7, 2.083, 22.876], [4.88, 5.364, 22.104], [1.28, 10.493, 20.352], [2.316, 4.989, 23.355], [2.964, 10.466, 24.118], [8.469, 8.98, 22.043], [6.372, 3.845, 22.37], [6.865, 1.693, 18.394], [1.972, 1.736, 18.147], [3.396, 9.508, 21.751], [10.243, 6.736, 23.998], [4.159, 8.903, 23.588], [2.734, 7.192, 17.52], [2.972, 0.061, 17.2], [4.617, 3.624, 24.433], [5.478, 10.484, 24.078], [8.005, 3.264, 23.417], [4.137, 0.336, 19.129], [0.354, 1.819, 21.766], [7.762, 6.945, 18.968], [1.594, 3.565, 20.356], [9.371, 1.768, 23.295], [5.464, 4.288, 15.303], [0.192, 0.319, 23.905], [7.377, 6.678, 17.02], [3.076, 3.27, 17.469], [6.814, 0.084, 22.452], [0.506, 5.241, 19.602], [9.288, 1.157, 18.993], [2.863, 7.317, 23.814], [1.673, 0.187, 22.385], [4.607, 6.354, 16.755], [1.28, 6.794, 22.606], [5.784, 8.738, 22.185], [8.282, 1.303, 21.706], [0.076, 5.064, 21.859], [0.822, 8.763, 22.721], [3.877, 7.364, 19.602], [3.116, 3.766, 13.162], [8.966, 8.637, 18.935], [0.245, 8.84, 15.323], [2.049, 0.348, 15.477], [3.727, 5.572, 14.724], [0.516, 8.596, 19.589], [5.632, 4.709, 10.579], [5.914, 8.185, 16.168], [3.134, 1.884, 14.458], [5.289, 7.376, 13.941], [10.276, 5.046, 16.013], [4.09, 8.916, 16.929], [2.179, 6.773, 15.705], [4.076, 1.723, 16.483], [6.858, 1.739, 15.421], [7.826, 3.866, 17.162]]}, "structure_after_r2SCAN": {"cell_angstrom": [10.5, 10.5, 30.0], "elements": "O O O Si O O Si Si O O O O O O Si O O Si Si O O O Si O O Si Si Si Si O O O Si Si O O O O O O O O O Si O Si O O O O O O Si Si Si O Si O Si O Si O O Si O Si Si O O O O O O O Hf Hf O O O Hf O O O Hf O Hf Hf O O O O Hf O Hf O O Hf O Hf O Hf O O Hf O Hf O O O O O O Hf O O O O Hf Hf Hf O O O O O Hf O Hf O O O Hf Hf Hf O O Hf O Hf O O O O O O O Rb O Eu Eu Rb Eu Eu O Rb O O O Rb O", "tags": "0101010001001100011110011111000000101000011100110011001110000000111100112121111221111222211111112111122221221222211122112221111212112112212211211111111111111111", "positions_angstrom": [[1.491, 1.993, 9.097], [2.328, 4.082, 10.501], [9.067, 2.102, 5.591], [5.023, 8.121, 12.488], [9.126, 8.83, 7.749], [0.711, 7.914, 12.316], [10.117, 4.784, 8.473], [3.852, 3.66, 6.76], [1.049, 8.034, 7.816], [5.05, 7.488, 10.976], [8.272, 7.332, 5.749], [5.706, 0.946, 8.318], [7.489, 2.146, 10.027], [0.283, 10.116, 9.334], [5.2, 6.271, 7.375], [8.322, 10.027, 5.554], [3.523, 3.583, 8.32], [0.81, 0.905, 10.115], [2.114, 4.448, 12.05], [0.522, 4.325, 12.441], [8.708, 8.823, 12.002], [2.605, 4.09, 5.848], [10.39, 8.672, 8.752], [1.924, 0.5, 11.223], [9.193, 6.199, 12.007], [8.534, 2.027, 11.28], [7.472, 9.855, 11.705], [9.682, 4.694, 11.621], [1.323, 4.971, 6.223], [8.034, 4.657, 5.945], [4.728, 7.453, 6.369], [4.507, 6.543, 8.822], [7.152, 0.854, 9.069], [3.943, 8.838, 6.665], [2.498, 7.689, 10.341], [4.949, 4.838, 6.67], [10.0, 4.678, 10.05], [9.481, 3.463, 7.769], [6.614, 1.457, 5.872], [8.233, 0.871, 7.85], [0.058, 4.29, 5.483], [7.287, 10.076, 10.086], [4.181, 9.699, 10.411], [3.987, 8.088, 9.685], [1.112, 4.947, 7.851], [1.286, 8.006, 6.203], [10.029, 1.617, 10.836], [4.19, 0.777, 12.604], [4.82, 10.1, 6.238], [6.773, 6.34, 7.636], [8.579, 3.527, 11.951], [9.986, 7.706, 9.984], [9.26, 3.594, 6.152], [5.319, 1.043, 6.728], [2.797, 2.862, 9.537], [2.54, 6.004, 12.357], [3.619, 0.508, 11.15], [9.29, 6.03, 7.834], [9.034, 8.709, 6.124], [0.013, 8.662, 5.475], [8.076, 6.075, 6.752], [2.578, 8.879, 5.815], [1.52, 6.485, 5.726], [8.101, 0.973, 6.228], [6.186, 9.323, 12.511], [2.279, 7.58, 11.933], [9.774, 7.684, 11.575], [3.391, 8.437, 12.748], [3.565, 8.89, 8.244], [4.25, 2.17, 6.332], [3.869, 1.895, 10.256], [7.944, 0.851, 12.26], [7.24, 4.914, 23.351], [7.241, 2.957, 20.012], [4.528, 5.151, 23.451], [4.976, 8.75, 19.687], [1.901, 8.65, 17.703], [4.53, 2.967, 20.229], [9.184, 4.949, 18.93], [4.644, 1.248, 23.49], [8.552, -0.201, 23.493], [2.602, 3.517, 15.624], [6.598, 8.129, 18.531], [7.877, 9.865, 18.251], [5.127, 3.308, 17.84], [7.309, 6.841, 22.665], [1.745, 3.107, 21.882], [5.606, 6.864, 23.884], [10.825, 3.031, 23.47], [10.542, 3.04, 18.197], [7.569, 9.514, 16.367], [8.532, 2.741, 18.42], [0.848, 6.263, 17.84], [0.751, 1.37, 19.27], [2.933, 4.77, 18.24], [1.689, 6.405, 20.202], [9.902, 8.622, 23.286], [6.417, 5.315, 18.816], [4.634, 4.869, 19.476], [6.539, -0.252, 19.978], [6.297, 4.533, 16.612], [8.368, 7.599, 24.058], [8.655, 5.724, 21.52], [9.518, 4.651, 23.045], [6.035, 1.498, 22.058], [5.645, 1.562, 19.366], [3.058, 1.658, 22.409], [5.238, 4.938, 21.636], [1.512, 10.104, 19.96], [2.673, 4.564, 22.888], [3.322, 10.04, 23.65], [8.827, 8.555, 21.576], [6.73, 3.42, 21.903], [7.064, 1.294, 17.968], [2.101, 1.266, 17.834], [3.73, 9.099, 21.296], [10.601, 6.311, 23.531], [4.517, 8.478, 23.12], [2.868, 6.824, 17.304], [3.076, -0.354, 16.93], [4.975, 3.198, 23.965], [5.836, 10.059, 23.611], [8.363, 2.838, 22.949], [4.372, -0.014, 18.776], [0.7, 1.417, 21.362], [8.002, 6.505, 18.526], [1.842, 3.107, 19.87], [9.729, 1.343, 22.827], [5.696, 4.029, 14.858], [0.55, -0.107, 23.438], [7.619, 6.228, 16.603], [3.192, 2.875, 17.315], [7.172, -0.342, 21.985], [0.719, 4.798, 19.196], [9.498, 0.716, 18.492], [3.221, 6.891, 23.346], [2.031, -0.238, 21.917], [4.77, 5.946, 16.535], [1.637, 6.369, 22.139], [6.142, 8.312, 21.717], [8.648, 0.872, 21.22], [0.409, 4.627, 21.402], [1.179, 8.338, 22.254], [4.192, 6.936, 19.298], [3.037, 3.596, 12.996], [9.143, 8.219, 18.456], [0.074, 8.517, 15.499], [2.072, -0.105, 15.259], [3.867, 5.321, 14.48], [0.598, 8.192, 19.436], [5.616, 4.675, 10.718], [6.122, 7.863, 15.957], [3.051, 1.584, 14.295], [5.404, 7.157, 13.733], [10.406, 4.712, 15.656], [4.24, 8.531, 16.762], [2.313, 6.513, 15.49], [4.14, 1.345, 16.21], [6.807, 1.36, 15.018], [7.994, 3.448, 16.708]]}, "run_times": ["melt and quench of 2 cells with the learned potential PET-MAD, 64 runs (160 atoms): 1,997 to 6,272 s each on 4 vCPUs (AMD EPYC, Intel Xeon).", "r²SCAN relaxation in VASP, 124 runs (160 atoms): 859 to 5,820 s each on 16 vCPUs (AMD EPYC, Intel Xeon).", "HSE06 single point in VASP, 4 runs (160 atoms): 1,174 to 1,704 s each on 16 vCPUs (AMD EPYC).", "r²SCAN relaxation in VASP, with no result as it passed its time limit: 24,004 s on 16 vCPUs (AMD EPYC)."]}